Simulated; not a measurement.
{"formula": "RbNbF6", "space_group": "R-3", "property": "band gap", "method": {"name": "HSE06, without phonons or spin–orbit coupling, but for the values that name the coupling", "program": "dft", "known_error": "We have no test on such crystals, and in our tests on other compounds of early transition metals HSE06 was usually wider than the measured gap, mostly an edge of absorption, by 0.4 to 1.0 eV."}, "notes": ["HSE06's band edges were sought on its k-mesh, at points where the ground state's bands lie at or near their edges, and where its own levels pointed to a narrower gap. So a place that symmetry doesn't fix is usually taken from those bands, and is only rough.", "Coordinates of k are in the reciprocal axes of the conventional cell."], "structure": {"cell": {"a": 7.621, "c": 7.728}, "sites": [["Rb", "3a", 0, 0, 0], ["Nb", "3b", 0, 0, 0.5], ["F", "18f", 0.0595, 0.2248, 0.6457]], "relaxed_in": "r²SCAN", "starting_structure": "a calculated one, made by putting other elements into a structure from the Materials Project or the Crystallography Open Database and relaxing it with the learned potential PET-OMat"}, "values": {"band_gap_eV": 7.62, "gap_type": "indirect", "valence_top_at": "near k = (0.06, 0.17, 0.06)", "conduction_bottom_at": "zone-boundary point k = (0.5, 0.5, 0)", "least_direct_gap_eV": 7.66, "least_direct_gap_at": "zone-boundary point k = (0.5, 0.5, 0)", "band_gap_with_spin_orbit_eV": 7.59}, "ground_state": {"method": "r²SCAN", "program": "dft", "energy_above_hull_meV_per_atom": 0, "band_gap_eV": 6.15, "magnetic_order": "none"}, "notes_on_the_results": {"notes": ["The gap with spin–orbit coupling is HSE06's, less the 0.03 eV that the coupling takes from the gap in r²SCAN on this structure."]}, "run_times": {"this_property": ["HSE06 single point with band energies (8 atoms, 54 k-points, bands at 5 k-points): 9 s on 16 vCPUs (Intel Xeon 6975P-C).", "r²SCAN+SOC single point with band energies (8 atoms, 81 k-points, with a search for the band edges over many further k-points): 4 s on 16 vCPUs (AMD EPYC).", "Together these used 3.5 vCPU-minutes.", "Of these, the runs added for a study of the band edges with spin–orbit coupling (methods run: r²SCAN+SOC) used 64 vCPU-seconds.", "A calculation may also rest on runs that weren't added for it."]}}